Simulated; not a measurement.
{"formula": "Sc3ZnIn2", "space_group": "P4/mmm", "property": "altermagnetism and spin splitting", "method": {"name": "r²SCAN", "program": "dft", "known_error": "Its classing of a given order agreed with a second analysis for all 137 antiferromagnets in our tests, so it is as sure as the calculated order and structure."}, "notes": ["The remaining notes are on the crystal's structure and ground state.", "r²SCAN can give a metal moments that are too large, or that the real one lacks, and can choose the wrong order."], "structure": {"cell": {"a": 3.376, "c": 11.041}, "sites": [["Sc", "1a", 0, 0, 0], ["Sc", "2g", 0, 0, 0.354], ["Zn", "1d", 0.5, 0.5, 0.5], ["In", "2h", 0.5, 0.5, 0.1791]], "relaxed_in": "r²SCAN", "starting_structure": "a calculated one from the Alexandria database"}, "values": {"is_altermagnet": false, "largest_spin_moment_within_a_sphere_μB": 0.35}, "ground_state": {"method": "r²SCAN", "program": "dft", "energy_above_hull_meV_per_atom": 7, "magnetic_order": "antiferromagnetic"}, "notes_on_the_results": {"notes": ["In the calculated order, spins are parallel out to 10.68 Å, and opposed in all of the Sc1–Sc1 pairs at 11.04 Å and in all at 11.55 Å. That leaves out the Sc atoms with smaller moments. An element's sites are numbered as they come in the structure. The real crystal's pattern can be another.", "It isn't an altermagnet, since a translation takes one spin's atoms to the other's, which makes the two spins' bands the same at every k-point. None of the orders that were searched is one."]}}